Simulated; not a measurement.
{"formula": "Sr4TlSb3O", "space_group": "I4/mcm", "property": "optical response and colour of a metal", "method": {"name": "r²SCAN+rVV10", "program": "dft", "known_error": "In our tests on 21 metals, its reflectance near 633 nm missed the measured one by 4 percentage points in the median, but by 19 to 28 in copper, TiN and AuAl₂, and in an earlier test by 38 in VN."}, "notes": ["The spectrum is that of independent particles, without local fields or spin–orbit coupling. The free electrons' damping isn't calculated, but taken as 0.1 eV. The transitions between bands are smeared by 0.1 eV, and their lifetimes, which would smooth peaks and dips, are left out.", "A reflectance is a flat surface's at normal incidence, and the colour is that of its mirror reflection in daylight. They and ε are means over polarisations. The film is free-standing and has that mean ε, and the sunlight is AM1.5G. The sphere is far smaller than the wavelength, and a value for a range is a mean over photon energy. The dip is the lowest clear local minimum from 390 to 750 nm, and its place is only rough.", "The lowest plasmon is taken as the first energy at which ε₁ rises through zero with an ε₂ under 2, or under 5 if that zero is sharp. The strongest peak of energy loss can lie far higher. Over 8 eV ε₁ often grazes zero, so the plasmon can be many eV wide, and another zero could have counted. Its energy hasn't been tested against measurement."], "caution": "The crystal's structure or ground state is in some doubt; see the notes after the results.", "values": {"unscreened_plasma_energy_of_free_electrons_eV": 1.52, "least_unscreened_plasma_energy_over_polarisations_eV": 0.92, "polarisation_of_plasmon_and_onset": "across c", "lowest_plasmon_eV": 11.51, "interband_onset_eV": null, "reflectance_percent": {"450 nm": 36, "550 nm": 35, "633 nm": 42, "650 nm": 43}, "permittivity_at_633_nm": {"ε1": 6.9, "ε2": 14}, "dip_in_reflectance": {"wavelength_nm": 510, "reflectance_percent": 33}, "interband_ε2": {"0.5 eV": 8.2, "0.75 eV": 4.4, "1 eV": 5.6, "1.25 eV": 5.7, "1.5 eV": 8.3, "2 eV": 13, "3 eV": 10, "5 eV": 5.5}, "colour_CIELAB": {"L*": 67, "a*": 7, "b*": 2, "C*": 7}, "sunlight_absorbed_by_an_opaque_piece_percent": 63, "daylight_through_a_10_nm_film_percent": 40, "width_of_hyperbolic_range_eV": 0.0, "absorption_of_a_small_sphere_in_water_um2_per_um3": {"400 to 700 nm": 13, "700 to 1350 nm": 3.4}, "mean_interband_ε2_from_800_to_2500_nm": 5.9}, "structure": {"cell": {"a": 8.377, "c": 15.695}, "sites": [["Sr", "16l", 0.1564, 0.6564, 0.1539], ["Tl", "4c", 0, 0, 0], ["Sb", "4a", 0, 0, 0.25], ["Sb", "8h", 0.3764, 0.8764, 0], ["O", "4b", 0, 0.5, 0.25]], "relaxed_in": "r²SCAN+rVV10", "starting_structure": "a guess, made by putting other elements into another crystal's structure, and relaxing or resizing it with learned potentials"}, "ground_state": {"method": "r²SCAN+rVV10", "program": "dft", "energy_above_hull_meV_per_atom": 4, "magnetic_order": "none"}, "notes_on_the_results": {"notes": ["The free electrons' plasma energy is 1.52 eV (1.7 across c and 0.9 along c). The plasmon is given for light polarised across c, where the crystal conducts best. That polarisation's ε₁ first rises through zero at 0.55 eV, but with an ε₂ of 11 that is too damped to count as a plasmon. The lowest zero that is sharp, or has little loss, is the plasmon at 11.51 eV.", "Up to 8 eV, the mean ε₂ of the transitions between bands has local peaks of 14 at 1.9 eV and 12 at 3.2 eV. For light polarised across c, the ε₂ of the transitions between bands is already over 1 at 0.3 eV, the lowest energy that is looked at, so no onset is given. A clear window, in which it stays under 1 just above the plasmon, is looked for only where the plasmon lies under 5 eV.", "At 633 nm, depending on the polarisation, it reflects 40% across c and 47% along c, a contrast of 7 points.", "The absorption of a small sphere of it in water has no strong, clear peak between 0.5 and 5 eV, but rises to 81 μm² per μm³ by 5 eV. The sphere's plasmon needs ε₁ near −3.5 and a small ε₂.", "From 3.73 eV to 6.05 eV, ε₁ is negative for one polarisation and positive for another, and that is the widest of several such stretches. But to count as hyperbolic it has to be larger in size than ε₂ in both, and no such range is 0.05 eV wide. Within that stretch it comes nearest at 4.59 eV, where ε is −2.6 + 7.5i across c and 2.5 + 7.0i along c.", "The remaining notes are on the crystal's structure and ground state.", "The ground state's bands, in r²SCAN+rVV10, touch or overlap only slightly, and that functional can close a real gap.", "Spin–orbit coupling takes the ground state's density of states at the Fermi level from 0.16 to 0.08 per eV per atom."]}, "run_times": {"this_property": ["r²SCAN+rVV10 single point with independent-particle optics (18 atoms, 147 k-points, 293 bands, k·p interpolation between the k-points): 2.4 min on 16 vCPUs (Intel Xeon)."]}}